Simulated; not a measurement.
{"formula": "CsRhH4", "space_group": "C2/c", "property": "spin–orbit splittings at the band edges", "method": {"name": "r²SCAN with spin–orbit coupling", "program": "dft", "known_error": "In our tests on 11 semiconductors with no atom heavier than tellurium, r²SCAN's split-off energies were typically 5% under the measured ones (in Carrier and Wei, arXiv:cond-mat/0403409), while its gaps are usually too narrow, and its spin splittings have had only one test against measurement (Sakano et al., arXiv:1205.3005)."}, "notes": ["The bands, and so the gap, were made self-consistent with spin–orbit coupling, with no atom moved.", "The crystal has an inversion, which with time reversal keeps every level twofold, so no band's spins are split.", "Coordinates of k are in the reciprocal axes of the conventional cell.", "The remaining notes are on the crystal's structure and ground state.", "The gap in r²SCAN is typically 20 to 30% too narrow, by our tests."], "structure": {"cell": {"a": 6.398, "b": 12.869, "c": 4.91, "beta": 94.78}, "sites": [["Cs", "4e", 0, 0.1445, 0.25], ["Rh", "4e", 0, 0.4534, 0.25], ["H", "8f", 0.1117, 0.3631, 0.4163], ["H", "8f", 0.1549, 0.4518, 0.9861]], "relaxed_in": "r²SCAN", "starting_structure": "a calculated one from the Alexandria database"}, "values": {"r²SCAN_gap_without_the_coupling_eV": 1.3, "r²SCAN_gap_with_the_coupling_eV": 1.29, "valence_top_at": "near k = (0.27, 0.98, 0.4)", "conduction_bottom_at": "near k = (0.66, 0.01, −0.36)", "valence_spin_splitting_meV": 0, "valence_spin_splitting_coefficient_α_eV_Å": 0, "conduction_spin_splitting_meV": 0, "conduction_spin_splitting_coefficient_α_eV_Å": 0}, "ground_state": {"method": "r²SCAN", "program": "dft", "energy_above_hull_meV_per_atom": 47, "magnetic_order": "none"}, "notes_on_the_results": {"notes": ["Without the coupling, neither edge is a threefold level that lies clear of the other bands, so no split-off energy is given."]}, "run_times": {"this_property": ["r²SCAN+SOC single point with band energies (12 atoms, 45 k-points, with a search for the band edges over many further k-points): 9 s on 16 vCPUs (Intel Xeon)."]}}